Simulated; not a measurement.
{"fragment": "Al(Me-amd)(C2H5)2", "formula": "AlC8H19N2", "abbreviations": {"Me-amd": "N,N'-dimethylacetamidinate, C4H9N2"}, "face": "RuAl(100)", "about": "Part of a network of reactions for the thermal atomic layer deposition of RuAl on itself. The slab was cut from the crystal at rev-vdW-DF2's lattice (a = 2.993 Å), and is 8.8 Å thick, with its lowest 57% of atoms held and Al outermost. In rev-vdW-DF2 it had the lowest surface energy of 8 endings of 5 low-index faces that aren't polar, each in its smallest cell, at chemical potentials midway between those of the film's equilibria with its two neighbouring solids. In rev-vdW-DF2's tests of this slab with Cl, CO and an adatom, a finer k-mesh than the energies' moved an energy of adsorption by up to 0.02 eV (0.9%), a wider cell (where the site was the same) by 0.02 eV (0.9%), and more held layers by 0.02 eV (1.2%), where the percentages are of those energies' mean size.", "method": "Plane-wave PAW DFT. rev-vdW-DF2 made the structures and vibrations, from starts that learned potentials proposed, and r²SCAN+rVV10, optB88-vdW and RPBE are single points on those structures. optB88-vdW is close kin to rev-vdW-DF2, so their agreement shows little, and RPBE has no dispersion, so it binds large fragments too weakly. A star marks what is adsorbed. Each fragment is alone in its cell on a clean face, where a film that grows is crowded and rough. Energies are electronic, with no zero-point energy unless they say so. The slab is Al72Ru54, with its lowest 72 atoms held, in a cell of 1.61 nm² by 27.5 Å, with a dipole correction. Its k-mesh is 2×2 shifted for structures and 3×3 for energies, which are extrapolated from a Gaussian smearing of 0.2 eV. Each energy had a search for lower electronic states. rev-vdW-DF2's also tested for a magnet, and the other methods have spin only where it found one. Free molecules and solids were relaxed in rev-vdW-DF2 too, in cells and meshes of their own, and each method has one cutoff for them and the slab. Atoms count as bonded within 1.22 times the sum of their covalent radii plus 0.1 Å, and hollows of different stacking aren't told apart. Wavenumbers are with the slab held still, so by the reduced mass the stretch of a bond to one of its atoms is too low, by up to about half where that atom is much the lighter.", "search": "The learned potential PET-MAD relaxed 112 starts, which were made by docking it at random sites. It then tried 96 changes to the lowest. Another learned potential relaxed 144 more starts. DFT relaxed 4 of the proposed structures.", "known_errors": ["Against 9 binding energies of H, O and small molecules on Ru, Rh and Ir, derived from measurements, the mean absolute error was 0.33 eV (29% of the mean size) in rev-vdW-DF2, 0.49 (43%) in r²SCAN+rVV10, 0.33 (29%) in optB88-vdW and 0.29 (25%) in RPBE. In rev-vdW-DF2, all of them were too strong. RPBE's error is mostly that of NH₃ and two alkanes, which it binds too weakly or not at all. In rev-vdW-DF2, 7 differences between them of over 0.2 eV (0.61 on average) were 25% off, and 100% had the right sign. So rev-vdW-DF2 missed our pass mark (0.2 eV and 25%, with differences under 50% off and 85% right in sign). Trends between faces are barely tested. No measured case had a halogen, a precursor or a large ligand, or was on Mo or a compound.", "In all 26 whole reactions that were checked against tabulated enthalpies (of metal halides, carbonyls and RuO₄), all four methods put the way from the gaseous precursor to the film too far uphill, by a mean 1.6 to 1.9 eV a molecule (47% to 57% of the mean size). Their spread doesn't show this error, and how it's shared among the steps is unknown.", "A random 75 early fragments were searched again, about three times as hard and from another seed. In rev-vdW-DF2 that found a state over 0.1 eV lower (3% of a mean formation energy) in 6 of them, by at most 0.8 eV. The larger ones among them had had about 50 to 65 starts on PET-MAD, where later ones have 112."], "first_starts_that_became_something_else_on_PET-MAD": {"Al(Me-amd)(C2H5)* + C2H5*": 2}, "adsorption_energy_eV": {"reaction": "Al(Me-amd)(C2H5)2(g) → Al(Me-amd)(C2H5)2*", "rev-vdW-DF2": -1.92, "r²SCAN+rVV10": -2.1, "optB88-vdW": -1.96, "RPBE": 0.06, "range": "2.16 eV, 143% of their mean size (0.18 eV without RPBE)", "signs": "differ, but only by RPBE's"}, "formation_energy_eV": {"reaction": "Al(solid) + 8 CH4(g) + 2 NH3(g) → Al(Me-amd)(C2H5)2* + 9.5 H2(g)", "rev-vdW-DF2": 4.21, "r²SCAN+rVV10": 4.91, "optB88-vdW": 3.86, "RPBE": 7.62, "range": "3.76 eV, 73% of their mean size (1.05 eV without RPBE)", "signs": "agree"}, "desorption": {"about": "Whole, by detailed balance with an ideal gas, assuming that every collision sticks with no barrier, on 15 sites a nm². It may react sooner. The adsorbate's atoms vibrate harmonically on a rigid slab, with imaginary modes and those under 50 cm⁻¹ raised to that, which understates the entropy of what is loosely bound.", "°C": [200, 300, 400], "rev-vdW-DF2_zero_point_change_on_adsorbing_eV": 0.06, "free_energy_of_adsorption_at_10_Pa_eV": {"rev-vdW-DF2": [-0.17, 0.19, 0.55], "r²SCAN+rVV10": [-0.34, 0.02, 0.37], "optB88-vdW": [-0.2, 0.16, 0.52]}, "log10_rate_constant_per_s": {"rev-vdW-DF2": [2.0, 5.5, 7.8], "r²SCAN+rVV10": [0.1, 3.9, 6.5], "optB88-vdW": [1.7, 5.2, 7.6], "range": [1.9, 1.6, 1.3]}, "unbound_at_this_structure_or_too_weakly_bound_for_a_rate_in": ["RPBE"]}, "in_rev-vdW-DF2": {"bonded": "Al to 4 Al and 1 Ru; C to 1 Al; N to 1 Al (×2)", "bonds_to_the_slab_Å": {"Al1–Al(s)": [2.54, 2.77, 2.81, 2.94], "Al1–Ru(s)": [2.6], "C9–Al(s)": [2.27], "N20–Al(s)": [2.24], "N26–Al(s)": [2.07]}, "own_bonds_Å": {"Al1–C2": 2.02, "C2–C5": 1.54, "Al1–C9": 2.2, "C9–C12": 1.53, "Al1–N20": 2.04, "C16–N20": 1.47, "N20–C21": 1.38, "C21–C22": 1.5, "C21–N26": 1.32, "N26–C27": 1.47}, "bader_charge_e": -0.55, "bader_charges_e": {"Al1": 2.09, "C2": -0.63, "C5": 0.03, "C9": -0.78, "C12": 0.03, "C16": 0.3, "N20": -1.42, "C21": 0.96, "C22": 0.01, "N26": -1.33, "C27": 0.32}, "work_function_eV": {"clean": 3.39, "with_it": 2.75}, "d_band_centre_of_the_bonded_atoms_when_clean_eV": -1.23, "largest_move_of_a_slab_atom_Å": 0.37, "wavenumbers_cm-1": "56 71 80 95 99 106 113 118 139 165 174 177 185 200 202 209 236 253 265 274 298 301 315 359 389 393 402 492 517 540 543 592 618 795 885 901 931 941 948 969 988 997 1017 1077 1091 1105 1123 1139 1162 1169 1202 1217 1308 1346 1350 1352 1374 1376 1400 1405 1410 1416 1422 1429 1437 1438 1442 1444 1456 1459 1520 2879 2882 2895 2896 2904 2910 2911 2936 2941 2945 2955 2963 2967 2975 2990 2993 2997 3007 3071", "poses_and_their_eV_above_it_on_the_structures_mesh": [["Al to 4 Al and 1 Ru; C to 1 Al; N to 1 Al (×2)", 0.0], ["Al to 4 Al and 1 Ru; C to 1 Al; N to 1 Al (×2)", 0.09], ["Al to 4 Al and 1 Ru; C to 1 Al; N to 1 Al (×2)", 0.13]], "structure_Å": "Al1 0.00 0.00 1.71; C2 0.57 1.41 3.04; H3 -0.05 2.31 2.92; H4 1.60 1.74 2.80; C5 0.52 0.96 4.51; H6 0.86 1.75 5.20; H7 1.15 0.08 4.70; H8 -0.51 0.69 4.82; C9 -2.08 -0.15 2.42; H10 -1.48 -0.58 3.25; H11 -2.81 -0.96 2.24; C12 -2.81 1.08 2.98; H13 -3.74 1.27 2.41; H14 -2.21 1.99 2.93; H15 -3.12 0.94 4.03; C16 -0.18 -2.79 3.07; H17 0.22 -3.82 3.01; H18 -1.19 -2.81 2.64; H19 -0.26 -2.51 4.14; N20 0.64 -1.84 2.31; C21 1.93 -1.63 2.75; C22 2.47 -2.50 3.84; H23 1.96 -2.34 4.81; H24 2.30 -3.56 3.57; H25 3.55 -2.36 3.98; N26 2.64 -0.67 2.19; C27 3.84 -0.20 2.90; H28 4.11 0.78 2.49; H29 4.71 -0.86 2.75; H30 3.64 -0.09 3.97; Ru(s) 0.28 -0.08 -0.88; Al(s) 0.30 2.17 0.00; Al(s) 2.50 -0.16 0.19; Al(s) -2.01 -0.11 0.15; Al(s) 0.36 -2.30 0.13"}, "run_times": ["a search for a fragment's poses with the learned potential PET-MAD (156 atoms): 3,358 s on 16 vCPUs (Intel Xeon).", "relaxations with a learned potential, and not DFT (156 atoms): 37 s on one shared H100.", "rev-vdW-DF2 relaxation of a slab, 5 runs (126 to 156 atoms): 84 to 963 s each on 16 vCPUs (AMD EPYC, Intel Xeon).", "rev-vdW-DF2 single point on a slab, with a search for lower electronic states, 3 runs (126 to 156 atoms): 52 to 442 s each on 16 vCPUs (AMD EPYC).", "r²SCAN+rVV10 single point on a slab, with a search for lower electronic states, 2 runs (126 to 156 atoms): 325 to 395 s each on 16 vCPUs (AMD EPYC, Intel Xeon).", "optB88-vdW single point on a slab, with a search for lower electronic states, 2 runs (126 to 156 atoms): 75 to 91 s each on 16 vCPUs (AMD EPYC).", "RPBE single point on a slab, with a search for lower electronic states, 2 runs (126 to 156 atoms): 63 to 379 s each on 16 vCPUs (AMD EPYC, Intel Xeon).", "rev-vdW-DF2 force constants of an adsorbate by finite differences in the DFT code, 5 runs (156 atoms): 920 to 2,242 s each on 16 vCPUs (AMD EPYC, Intel Xeon)."]}